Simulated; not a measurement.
{"formula": "Ag2InAlO4", "space_group": "P-3m1", "property": "point defect", "of": {"defect": "Ag vacancy"}, "method": {"name": "HSE06 supercell at one k-point, with the atoms held where r²SCAN left them after a search in PBEsol, and corrected for its size", "program": "VASP 6.6.1, with our DFT code for the band gap and the permittivities, and pydefect 0.10.1 for the correction", "known_error": "This sort of defect wasn't checked systematically, but donors' levels deeper than 0.1 eV were 0.3 eV from measured ones on average, and anion vacancies' 0.5 eV; it binds localised holes less deeply than our study in r²SCAN, by up to 2 eV in the widest gaps."}, "notes": ["Charges from +1 to −1 were calculated, in a supercell of 96 atoms whose images lie 10.6 Å apart. There, at one mean-value k-point, away from Γ, VASP relaxed ten defect structures with PBEsol, and then, with r²SCAN, the best at each charge that the defect held. A relaxation stops, often at its first step in the second functional, once it is predicted to gain under 4 meV more in the first or 8 meV in the second, and that gain is counted. One that runs out of steps may have up to 50 meV left. The size correction (after Kumagai and Oba) uses a static permittivity of 7.8 to 10.8 by axis.", "The remaining notes are on the crystal's structure and ground state.", "r²SCAN puts Cu's and Ag's filled d levels too high, so such a compound's gap is typically 0.8 to 1.5 eV too narrow, and can close."], "caution": "Some of these results are doubtful; see the notes after them.", "structure": {"cell": {"a": 3.071, "c": 12.557}, "sites": [["Ag", "2d", "1/3", "2/3", 0.2604], ["In", "1a", 0, 0, 0], ["Al", "1b", 0, 0, 0.5], ["O", "2d", "1/3", "2/3", 0.094], ["O", "2d", "1/3", "2/3", 0.4279]], "relaxed_in": "r²SCAN", "starting_structure": "a calculated one from the Open Quantum Materials Database"}, "values": {"host_band_gap_eV": 2.04, "stable_charges": [0, -1], "further_charges_may_be_stable": true, "transition_levels": [{"charges": "0/-1", "above_valence_band_eV": null, "below_conduction_band_eV": null}]}, "ground_state": {"method": "r²SCAN", "program": "our DFT code", "energy_above_hull_meV_per_atom": 96, "magnetic_order": "none"}, "notes_on_the_results": {"notes": ["VASP then ran HSE06 on three of the defect's structures and on the perfect cell, with the atoms held. Those are the states that were stable in r²SCAN or might become so, and the hybrid hasn't tested any other charge. The valence-band top is the perfect cell's highest level, moved by r²SCAN's step from its k-point to the true top, and the gap of 2.0 eV is HSE06's by our DFT code.", "A carrier is widely spread in the hybrid. In so small a cell its exchange with itself and the size correction then make its level too deep, so that isn't settled. In our tests such acceptors came out 0.15 to 0.35 eV deeper than measured.", "As the Fermi level rises through the gap, the defect's charge goes from 0 to −1. (0/−1) isn't settled, and came out 0.27 eV above the valence-band top and 1.78 eV below the conduction-band bottom. No positive state was found to be stable in the gap (but no starting structure put a second hole into the first one's distortion).", "Counting from the valence-band top, the study from r²SCAN's energies, in the same gap, has (0/−1) at 0.27 eV. That study's energy at a charge of 0 isn't plain r²SCAN's, whose self-interaction tends to spread a carrier. The trapped hole's energy is taken from its orbital, as calculated in the same structure without that carrier.", "At a charge of −1, its 2 nearest O (at first 2.10 Å away) move by under 0.05 Å on average. At a charge of 0, with one unpaired electron, its 2 nearest O (at first 2.10 Å away) move about 0.05 Å outwards.", "At a charge of 0 a carrier has a wide orbital, which in so small a cell gains up to 0.11 eV too much by exchange with itself, so it may be bound that much less."]}, "run_times": {"this_property": ["Our DFT code, r²SCAN single point (8 atoms, 144 k-points): 8 s on 4 vCPUs (Intel Xeon).", "Our DFT code, HSE06 single point with band energies (8 atoms, 225 k-points, bands at 2 k-points): 27 s on 16 vCPUs (AMD EPYC).", "Our DFT code, r²SCAN single point with band energies (8 atoms, 225 k-points, bands at 4 k-points): 9 s on 4 vCPUs (Intel Xeon).", "Our DFT code, r²SCAN DFPT Γ-point phonons, permittivity and Born charges with their ground state (8 atoms, 225 k-points, further k-points of its own for the field's response): 31 s on 16 vCPUs (AMD EPYC).", "pydefect, finite-size charge corrections, 13 runs: 2 to 4 s each on 4 vCPUs (AMD EPYC), summing to 38 s.", "Its runs, timed or not, include those on the perfect crystal, and the semilocal search for the defect's structures."]}}